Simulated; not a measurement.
{"reaction": "HfEt(NMe2)3 → HfH(NMe2)3 + C2H4", "what": "β-Hydride elimination from Et in tris(dimethylamido)(ethyl)hafnium, in the gas", "ligands": {"Et": "ethyl", "NMe2": "dimethylamido"}, "about": "Each species is calculated as one uncharged molecule in vacuum, in its lowest form found, whatever its form in a real solid, liquid or vapour. Molecules are chosen to fill series, and some have never been made.", "series": ["β-Hydride elimination from Et in MEt(NMe2)3, in the gas", "β-Hydride elimination from X in Hf(NMe2)3X, in the gas", "β-Hydride elimination from Et in HfEtZ3, in the gas"], "method": {"program": "The DFT code, in Gaussian basis sets, with all electrons and scalar relativity (X2C).", "structures": "Shapes, conformers and spins were searched with the learned potential OrbMol-v2. The lowest few of each spin were then relaxed in PBE0-D3(BJ), which also gave the harmonic vibrations. That used x2c-TZVPPall on C and H, and the energies' basis on other atoms.", "energies": "Single points on those structures, each with a search for lower electronic states, in x2c-TZVPPall (quadruple zeta from K on) with added diffuse functions, and with no counterpoise correction. Open shells are unrestricted, and so is a singlet where that lowers it. Each species has the spin that is lowest in ωB97M-V, which is the main method. ωB97M(2) is a double hybrid.", "CCSD(T)": "On restricted Hartree–Fock orbitals, in x2c-TZVPPall, plus MP2's change on going to x2c-QZVPPall with added diffuse functions. Hf to Hg instead have cc-pwCVTZ-PP and cc-pwCVQZ-PP, with core potentials. The valence is correlated, with any shells just under it, and the rest is frozen. It isn't extrapolated to a complete basis.", "thermal_terms": "An ideal gas at 1 bar, of rigid rotors with PBE0-D3(BJ)'s unscaled harmonic vibrations. The entropy of modes under about 100 cm⁻¹ is damped by Grimme's formula. Only one conformer counts, so entropies and free energies of floppy molecules are rough. All the methods share these terms, and the spin–orbit shift.", "charges_and_bond_orders": "Intrinsic charges and spin populations come from the DFT code's own form of intrinsic atomic orbitals, and bond orders are Wiberg–Mayer indices in similar orbitals.", "spin_orbit_coupling": "Its shift is that of self-consistent two-component PBE0, in a triple-zeta basis with spin–orbit core potentials on heavy atoms. A light degenerate radical has its first-order lowering instead, and a free F, Cl or Br atom has its hydride's shift plus that lowering (an atom's from the DFT code's built-in PBE atom)."}, "check_against_measurements": "This kind of step is unchecked, as the check had no such case. On 16 measured enthalpies of reductive elimination (of H2, CH4, SiH4 or a halogen, mostly from groups 13 and 14), ωB97M-V is off by a mean of 11 kJ/mol (3.7%), and passes the marks that were set beforehand.", "check_of_the_search": "Of 139 random reactions that were searched again, with 2.5 times the effort and other random starts, 0 of 263 species and 2 of 32 saddles came out over 4 kJ/mol lower. The largest fall in a barrier was 41 kJ/mol (13%). The reaction enthalpies moved by a mean of 0.1 kJ/mol (0.04%). That leaves out 1 whose repeat hadn't ended.", "products_less_reactants": {"enthalpy_at_298_K_kJ_per_mol": {"ωB97M-V": 114.0, "PBE0-D3(BJ)": 128.7, "r²SCAN-D4": 121.1, "ωB97M(2)": 116.6, "CCSD(T)": 111.8}, "agreement": "The 5 values agree on its sign. They span 17 kJ/mol, or 15% of ωB97M-V's.", "its_parts_kJ_per_mol": {"ωB97M-V electronic energy": 129.4, "spin–orbit shift": 0.1, "PBE0-D3(BJ) zero-point energy": -16.3, "heating to 298 K": 0.8}, "PBE0-D3(BJ)_entropy_at_298_K_J_per_mol_K": 142, "ωB97M-V_Gibbs_energy_at_1_bar_kJ_per_mol": {"298 K": 72, "500 K": 41, "700 K": 11}, "D3(BJ)_dispersion's_part_of_PBE0's_value_kJ_per_mol": 14.1}, "barrier": {"path": "One step, in the reactant's spin, in which a hydrogen moves from the ligand's β carbon to the centre, through a four-membered ring. No other mechanism was searched, and one may be faster.", "search": "It's the lowest found in 40 tries with the learned potential OrbMol-v2, refined in PBE0-D3(BJ). Only the potential's own saddle, which lies close by, was followed downhill to both sides.", "check_against_measurements": "This reaction counts as unchecked, as the check had too few cases like it. A check on 9 measured activation energies (of β-hydride elimination from alkyls of B, Al and Ga, and of the decay of SiH4, Si2H6 and GeH4) missed its marks, as only 5 gave a saddle in PBE0. With ωB97M-V added for such saddles, 9 of the same cases give one, and ωB97M-V is off by a mean of 10 kJ/mol (6.3%), and most on Si2H6, whose saddle lies under its products. Its changes between like molecules are 83% off, and too few are clear for a verdict.", "from_the_separate_reactants_to_the_saddle_without_tunnelling": {"enthalpy_at_298_K_kJ_per_mol": {"ωB97M-V": 146.5, "PBE0-D3(BJ)": 146.7, "r²SCAN-D4": 137.4, "ωB97M(2)": 147.1, "CCSD(T)": 146.4}, "agreement": "The 5 values agree on its sign. They span 10 kJ/mol, or 7% of ωB97M-V's.", "its_parts_kJ_per_mol": {"ωB97M-V electronic energy": 159.3, "spin–orbit shift": 0.3, "PBE0-D3(BJ) zero-point energy": -11.1, "heating to 298 K": -2.1}, "PBE0-D3(BJ)_entropy_at_298_K_J_per_mol_K": -15, "ωB97M-V_Gibbs_energy_at_1_bar_kJ_per_mol": {"298 K": 151, "500 K": 153, "700 K": 156}, "D3(BJ)_dispersion's_part_of_PBE0's_value_kJ_per_mol": -2.9}, "saddle_in_PBE0-D3(BJ)": {"imaginary_wavenumber_cm⁻¹": 255, "breaking": [{"bond": "C–H", "length_Å": 1.814, "order": 0.25}, {"bond": "Hf–C", "length_Å": 2.572, "order": 0.28}], "forming": [{"bond": "Hf–H", "length_Å": 1.905, "order": 0.53}], "moving_hydrogen's_intrinsic_charge_e": -0.24, "centre's_intrinsic_charge_e": 1.27, "atoms_Å": "Hf 0.000 0.000 0.000; C -0.566 2.616 -0.267; C -0.217 2.348 1.026; H -0.428 1.211 -1.406; H 0.119 3.113 -0.942; H -1.605 2.662 -0.566; H -0.975 2.108 1.760; H 0.783 2.546 1.389; C 1.438 -2.264 -1.570; N 0.338 -1.332 -1.519; C -0.445 -1.414 -2.727; H 2.038 -2.209 -0.660; H 1.083 -3.300 -1.677; H 2.101 -2.066 -2.427; H -1.270 -0.699 -2.712; H -0.872 -2.419 -2.863; H 0.160 -1.198 -3.621; C 2.063 -0.802 2.284; N 1.731 -0.148 1.051; C 2.806 0.642 0.516; H 1.217 -1.391 2.647; H 2.335 -0.084 3.073; H 2.915 -1.487 2.165; H 3.109 1.458 1.190; H 2.513 1.107 -0.438; H 3.699 0.037 0.304; C -2.606 -1.666 0.381; N -1.634 -0.761 0.939; C -1.848 -0.550 2.349; H -2.413 -1.838 -0.678; H -3.628 -1.272 0.478; H -2.587 -2.643 0.885; H -1.839 -1.498 2.907; H -2.813 -0.063 2.554; H -1.065 0.081 2.781"}}, "rates": {"method": "Transition-state theory for this one path, with no tunnelling or recrossing. It's capped where the step or its reverse would outrun the collisions of hard spheres 5 Å across. It's the forward rate alone, in the high-pressure limit, so a small molecule at a reactor's pressure can be far slower, and a surface far faster. The rates aren't checked against measurements, and an error of 10 kJ/mol changes one 8-fold at 300 °C. The methods share their entropies, whose error can be tenfold too, and isn't in the spread.", "200 °C": {"log10_of_the_rate_per_s": {"ωB97M-V": -3.9, "PBE0-D3(BJ)": -3.9, "r²SCAN-D4": -2.9, "ωB97M(2)": -4.0, "CCSD(T)": -3.9}, "spread_across_methods_in_powers_of_ten": 1.1, "in_ωB97M-V": {"set_by": "the saddle", "ΔH_kJ_per_mol": 146, "log10_of_the_prefactor_of_exp(−ΔH/RT)_per_s": 12.2}}, "300 °C": {"log10_of_the_rate_per_s": {"ωB97M-V": -1.0, "PBE0-D3(BJ)": -1.0, "r²SCAN-D4": -0.2, "ωB97M(2)": -1.0, "CCSD(T)": -1.0}, "spread_across_methods_in_powers_of_ten": 0.9, "in_ωB97M-V": {"set_by": "the saddle", "ΔH_kJ_per_mol": 146, "log10_of_the_prefactor_of_exp(−ΔH/RT)_per_s": 12.3}}, "400 °C": {"log10_of_the_rate_per_s": {"ωB97M-V": 1.1, "PBE0-D3(BJ)": 1.1, "r²SCAN-D4": 1.8, "ωB97M(2)": 1.0, "CCSD(T)": 1.1}, "spread_across_methods_in_powers_of_ten": 0.8, "in_ωB97M-V": {"set_by": "the saddle", "ΔH_kJ_per_mol": 146, "log10_of_the_prefactor_of_exp(−ΔH/RT)_per_s": 12.4}}}, "species": [{"species": "HfEt(NMe2)3", "name": "tris(dimethylamido)(ethyl)hafnium", "formula": "C8H23HfN3", "spin": "singlet", "starts_relaxed": {"by the learned potential": 32, "by DFT, until clearly higher": 1}, "in_PBE0-D3(BJ)": {"bonds_to_the_centre": [{"ligand": "Et", "count": 1, "distances_Å": {"Hf–C": 2.243}, "bond_order": 0.77, "relaxed_force_constant_N_per_m": 174, "ligand's_intrinsic_charge_e": -0.44}, {"ligand": "NMe2", "count": 3, "distances_Å": {"Hf–N": 2.025}, "bond_order": 1.0, "relaxed_force_constant_N_per_m": 308, "ligand's_intrinsic_charge_e": -0.31}], "angles_degrees": {"C–Hf–N": [106, 108], "N–Hf–N": [112]}, "centre's_charge_e": {"intrinsic": 1.36, "Bader": 2.38}, "dipole_moment_D": 1.33, "highest_filled_level_eV": -5.97, "orbital_gap_eV": 5.66, "zero_point_energy_kJ_per_mol": 806.6, "entropy_at_298_K_J_per_mol_K": 608, "strongest_harmonic_infrared_bands_[cm⁻¹,km/mol]": [[984, 345], [1295, 164], [2969, 607], [3007, 331], [3051, 141]], "atoms_Å": "Hf 0.000 0.000 0.000; C -1.336 2.639 -1.292; C -0.272 2.208 -0.283; H -1.092 2.301 -2.303; H -1.462 3.726 -1.347; H -2.318 2.221 -1.047; H -0.511 2.630 0.705; H 0.695 2.656 -0.552; C 1.508 -1.461 -2.372; N 0.347 -0.814 -1.821; C -0.737 -0.725 -2.770; H 2.307 -1.518 -1.630; H 1.285 -2.487 -2.696; H 1.899 -0.923 -3.248; H -1.606 -0.220 -2.331; H -1.073 -1.717 -3.104; H -0.456 -0.152 -3.665; C 1.702 -0.722 2.580; N 1.581 -0.199 1.246; C 2.828 0.322 0.738; H 0.741 -1.103 2.932; H 2.042 0.045 3.291; H 2.424 -1.550 2.628; H 3.216 1.142 1.360; H 2.703 0.726 -0.275; H 3.607 -0.452 0.683; C -2.719 -1.593 0.362; N -1.722 -0.668 0.827; C -2.061 -0.082 2.103; H -2.431 -2.020 -0.600; H -3.699 -1.110 0.237; H -2.858 -2.427 1.065; H -2.158 -0.842 2.892; H -3.007 0.477 2.062; H -1.288 0.624 2.430"}}, {"species": "HfH(NMe2)3", "name": "tris(dimethylamido)hydridohafnium", "formula": "C6H19HfN3", "spin": "singlet", "starts_relaxed": {"by the learned potential": 32, "by DFT, until clearly higher": 1}, "in_PBE0-D3(BJ)": {"bonds_to_the_centre": [{"ligand": "H", "count": 1, "distances_Å": {"Hf–H": 1.872}, "bond_order": 0.78, "relaxed_force_constant_N_per_m": 151, "ligand's_intrinsic_charge_e": -0.39}, {"ligand": "NMe2", "count": 3, "distances_Å": {"Hf–N": 2.015}, "bond_order": 1.02, "relaxed_force_constant_N_per_m": 317, "ligand's_intrinsic_charge_e": -0.29}], "angles_degrees": {"H–Hf–N": [107, 108], "N–Hf–N": [111, 112]}, "centre's_charge_e": {"intrinsic": 1.27, "Bader": 2.35}, "dipole_moment_D": 2.06, "highest_filled_level_eV": -6.21, "orbital_gap_eV": 5.93, "zero_point_energy_kJ_per_mol": 656.1, "entropy_at_298_K_J_per_mol_K": 531, "strongest_harmonic_infrared_bands_[cm⁻¹,km/mol]": [[561, 232], [981, 352], [1633, 328], [2972, 527], [3013, 228]], "atoms_Å": "Hf 0.000 0.000 0.000; H -0.229 1.854 0.106; C -0.241 -0.043 -2.903; N 0.678 -0.415 -1.851; C 1.890 -1.005 -2.351; H 0.199 0.689 -3.593; H -0.562 -0.912 -3.495; H -1.146 0.421 -2.488; H 2.434 -0.319 -3.015; H 2.555 -1.274 -1.528; H 1.687 -1.920 -2.926; C 2.643 0.070 1.224; N 1.340 -0.526 1.411; C 1.273 -1.369 2.574; H 3.426 -0.688 1.081; H 2.934 0.696 2.078; H 2.654 0.721 0.340; H 0.275 -1.800 2.680; H 1.499 -0.811 3.494; H 1.990 -2.200 2.515; C -2.663 -1.676 -0.461; N -1.797 -0.849 0.334; C -2.336 -0.572 1.646; H -3.644 -1.207 -0.619; H -2.843 -2.650 0.015; H -2.220 -1.865 -1.441; H -1.659 0.076 2.220; H -3.300 -0.049 1.592; H -2.484 -1.489 2.233"}}, {"species": "C2H4", "name": "ethylene", "formula": "C2H4", "smiles": "C=C", "spin": "singlet"}], "run_times": ["search over shapes, conformers and spins, with the learned potential OrbMol-v2, 3 runs (6 to 35 atoms): 14 to 424 s each on 4 vCPUs (AMD EPYC).", "PBE0-D3(BJ) relaxations and vibrations, in the DFT code, 2 runs (29 to 35 atoms): 204 to 565 s each on 16 vCPUs (AMD EPYC).", "single points in four functionals, with PBE0's charges and bond orders, in the DFT code, 3 runs (29 to 35 atoms): 120 to 289 s each on 16 vCPUs (AMD EPYC).", "PBE0-D3(BJ) relaxations and vibrations, in the DFT code (6 atoms): 10 s on 4 vCPUs (AMD EPYC).", "single points in four functionals, with PBE0's charges and bond orders, in the DFT code (6 atoms): 17 s on 4 vCPUs (AMD EPYC).", "PBE0 single points without and with spin–orbit coupling, in the DFT code, 2 runs (35 atoms): 35 to 40 s each on 16 vCPUs (AMD EPYC).", "CCSD(T) in a triple-zeta basis, and MP2 in a quadruple-zeta one, in the DFT code (35 atoms): 97 s on one H100.", "PBE0 single points without and with spin–orbit coupling, in the DFT code (29 atoms): 20 s on 8 vCPUs (AMD EPYC).", "CCSD(T) in a triple-zeta basis, and MP2 in a quadruple-zeta one, in the DFT code, 2 runs (29 to 35 atoms): 48 to 78 s each on one H200.", "PBE0 single points without and with spin–orbit coupling, in the DFT code (6 atoms): 3 s on 4 vCPUs (AMD EPYC).", "CCSD(T) in a triple-zeta basis, and MP2 in a quadruple-zeta one, in the DFT code (6 atoms): 5 s on 4 vCPUs (AMD EPYC).", "search for the saddle point, with the learned potential OrbMol-v2 (35 atoms): 1,801 s on 4 vCPUs (AMD EPYC).", "PBE0-D3(BJ) saddle search and vibrations, in the DFT code (35 atoms): 467 s on 16 vCPUs (AMD EPYC)."]}